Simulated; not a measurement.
{"fragment": "Sc(Me-amd)3", "formula": "ScC12H27N6", "covered_by": "CH3*, 14 in the cell, or 6.9 a nm²", "abbreviations": {"Me-amd": "N,N'-dimethylacetamidinate, C4H9N2"}, "face": "Al₃Sc(111)", "about": "Part of a network of reactions for the thermal atomic layer deposition of Al3Sc on itself. The slab was cut from the crystal at rev-vdW-DF2's lattice (a = 4.094 Å), and is 7.3 Å thick, with its lowest 50% of atoms held and Al and Sc outermost. In rev-vdW-DF2 it had the lowest surface energy of 9 endings of 5 low-index faces that aren't polar, each in its smallest cell, at chemical potentials midway between those of the film's equilibria with its two neighbouring solids. In rev-vdW-DF2's tests of this slab with Cl, CO and an adatom, a finer k-mesh than the energies' moved an energy of adsorption by up to 0.03 eV (2.3%), a wider cell (where the site was the same) by 0.04 eV (2.8%), and more held layers by 0.11 eV (7.6%), where the percentages are of those energies' mean size.", "method": "Plane-wave PAW DFT in our DFT code. rev-vdW-DF2 made the structures and vibrations, from starts that learned potentials proposed, and r²SCAN+rVV10, optB88-vdW and RPBE are single points on those structures. optB88-vdW is close kin to rev-vdW-DF2, so their agreement shows little. RPBE has no dispersion, so it binds large fragments too weakly, to the slab and to each other. A star marks what is adsorbed. Energies are electronic, with no zero-point energy unless they say so. PET-MAD ran with D3 dispersion. The slab is Al84Sc28, with its lowest 56 atoms held, in a cell of 2.03 nm² by 30 Å, with a dipole correction. Its k-mesh is 2×2 shifted for structures and 2×2 shifted for energies, which are extrapolated from a Gaussian smearing of 0.2 eV. Each energy had a search for lower electronic states. rev-vdW-DF2's also tested for a magnet, and the other methods have spin only where it found one. In a bond or a structure the slab's atoms are marked (s) and the layer's (l), and z is from the slab's highest atom under the layer alone. Atoms count as bonded within 1.22 times the sum of their covalent radii plus 0.1 Å, and hollows of different stacking aren't told apart. Wavenumbers are with the slab held still, so by the reduced mass the stretch of a bond to one of its atoms is too low, by up to about half where that atom is much the lighter. The layer is held still too, so the stretch of a heavy atom's bond to one of its light atoms can be several times too low. The layer's copies are spectators, and whatever the equation names is added to them. Every structure has that same count, which stay whole on the slab but are arranged anew, and its energy is taken against the layer alone, as its own search arranged it, which needn't be the lowest way. What is added can squeeze the spectators into the rest of a small cell, which can cost more than on a wide face at this coverage. Only a metal atom that is added, bare or in a complex, may bond to spectators, and not if one of its ligands is their like. Any other bond to one counts as another species, and so as another step. Whether such a layer would form, or last at a process's temperature, isn't tested here.", "the_layer_alone_in_rev-vdW-DF2": {"copies_by_their_bonds": {"C to 1 Al and 1 Sc": 14}}, "known_errors": ["Against 9 binding energies of H, O and small molecules on Ru, Rh and Ir, derived from measurements, the mean absolute error was 0.33 eV (29% of the mean size) in rev-vdW-DF2, 0.49 (43%) in r²SCAN+rVV10, 0.33 (29%) in optB88-vdW and 0.29 (25%) in RPBE. In rev-vdW-DF2, all of them were too strong. RPBE's error is mostly that of NH₃ and two alkanes, which it binds too weakly or not at all. In rev-vdW-DF2, 7 differences between them of over 0.2 eV (0.61 on average) were 25% off, and 100% had the right sign. So rev-vdW-DF2 missed our pass mark (0.2 eV and 25%, with differences under 50% off and 85% right in sign). Trends between faces are barely tested. No measured case had a halogen, a precursor or a large ligand, or was on Mo or a compound.", "In all 26 whole reactions that were checked against tabulated enthalpies (of metal halides, carbonyls and RuO₄), all four methods put the way from the gaseous precursor to the film too far uphill, by a mean 1.6 to 1.9 eV a molecule (47% to 57% of the mean size). Their spread doesn't show this error, and how it's shared among the steps is unknown.", "That check is of clean faces. Among spectators only two values were checked, water's binding among O on Ru and CO's barrier to burning among O on Rh (with 0.44 of a layer, against the measured 0.5), and the mean absolute error was 0.18 eV (20% of the mean size) in rev-vdW-DF2, 0.33 (37%) in r²SCAN+rVV10, 0.18 (21%) in optB88-vdW and 0.27 (30%) in RPBE. These are too few for a pass.", "A lower arrangement may exist. A fragment that is no step's reactant has seldom had such a start.", "Of 161 random states and tops on covered faces, a search twice as long from another seed found one lower by over 0.1 eV for 29 (18%), by 1.12 eV at most, and only a higher one for 25. It found one for 1 of the 2 that had none.", "In 14 random cases with no spin in the narrower cells, VASP's r²SCAN+rVV10 gave the saddles' heights over their two ends within 0.008 eV of this program's on average (1.0% of their mean size), and 0.04 eV at worst."], "search": "The learned potential PET-MAD relaxed 56 starts, and then 48 changes to the lowest. The starts brought the free molecule down onto the layer or into a hole in it, or took its poses from the clean face, so a lower form may lie behind a barrier. Another learned potential relaxed the lowest again. DFT relaxed 4 of the proposed structures.", "reaction": "Sc(Me-amd)3(g) → Sc(Me-amd)3*", "its_energy_eV": {"covered": {"rev-vdW-DF2": -0.87, "r²SCAN+rVV10": -0.92, "optB88-vdW": -1.23, "RPBE": 0.94, "range": "2.17 eV, 219% of their mean size (0.36 eV without RPBE)", "signs": "differ, but only by RPBE's"}, "clean": {"rev-vdW-DF2": -2.61, "r²SCAN+rVV10": -2.73, "optB88-vdW": -2.78, "RPBE": 0.24}}, "rise_from_the_clean_face_eV": {"rev-vdW-DF2": 1.74, "r²SCAN+rVV10": 1.81, "optB88-vdW": 1.55, "RPBE": 0.7, "range": "1.11 eV, 77% of their mean size (0.26 eV without RPBE)", "signs": "agree"}, "entrance": {"about": "A rough estimate of what it costs to get through the layer. PET-MAD pressed the molecule through the layer onto the slab and lifted it off in several ways, and DFT relaxed only the highest point of the lowest one or two, with the height of its centre held and springs that keep its bonds from stretching far, which can raise it. A point whose layer then moved by over 0.8 Å is passed over, so the easiest way in may be lower. It lay 2.1 Å from the slab. That is no saddle, it includes any rearranging of the layer, and the factor has no entropy. In rev-vdW-DF2 it takes 1.6 eV/Å to hold it there, so it's on a steep slope, and the top lies elsewhere. The layer moved by up to 0.5 Å in that relaxation, so a point further in may lie higher.", "above_the_free_molecule_eV": {"rev-vdW-DF2": 1.11, "r²SCAN+rVV10": 0.89, "optB88-vdW": 0.87, "RPBE": 5.43, "range": "4.56 eV, 220% of their mean size (0.24 eV without RPBE)", "signs": "agree"}, "°C": [200, 300, 400], "log10_Boltzmann_factor": {"rev-vdW-DF2": [-11.9, -9.8, -8.3], "r²SCAN+rVV10": [-9.5, -7.8, -6.7], "optB88-vdW": [-9.3, -7.7, -6.5], "RPBE": [-57.8, -47.7, -40.6], "range": [48.5, 40.0, 34.1], "range_without_RPBE": [2.6, 2.1, 1.8]}}, "in_rev-vdW-DF2": {"bonded": "it lies clear of the slab", "bonded_on_the_clean_face": "Sc to 3 Al and 1 Sc; N to 1 Sc (×2); N to 1 Al", "bonds_to_the_slab_Å": "none, and the nearest contact is 4.18 Å", "own_bonds_Å": {"Sc1–N6": 2.24, "C2–N6": 1.45, "Sc1–C7": 2.6, "N6–C7": 1.33, "C7–C8": 1.51, "Sc1–N12": 2.21, "C7–N12": 1.34, "N12–C13": 1.45, "Sc1–N21": 2.14, "C17–N21": 1.44, "Sc1–C22": 2.64, "N21–C22": 1.35, "C22–C23": 1.51, "Sc1–N27": 2.29, "C22–N27": 1.32, "N27–C28": 1.44, "Sc1–N36": 2.22, "C32–N36": 1.44, "Sc1–C37": 2.59, "N36–C37": 1.33, "C37–C38": 1.51, "Sc1–N42": 2.22, "C37–N42": 1.34, "N42–C43": 1.45}, "bader_charge_e": -0.02, "bader_charges_e": {"Sc1": 1.96, "C2": 0.36, "N6": -1.18, "C7": 0.98, "C8": 0.0, "N12": -1.19, "C13": 0.36, "C17": 0.38, "N21": -1.2, "C22": 1.0, "C23": 0.01, "N27": -1.19, "C28": 0.37, "C32": 0.37, "N36": -1.18, "C37": 0.98, "C38": 0.0, "N42": -1.19, "C43": 0.36}, "work_function_eV": {"the_layer_alone": 3.52, "with_it": 3.06}, "wavenumbers_cm-1": "4 21 30 33 34 45 53 59 64 66 74 82 85 88 101 109 117 125 135 142 144 149 153 157 158 168 181 189 208 217 225 258 260 265 269 284 316 320 338 348 360 402 539 540 544 547 550 557 563 569 570 779 782 786 937 941 945 1004 1004 1005 1045 1047 1055 1071 1072 1075 1086 1087 1089 1105 1108 1112 1130 1132 1135 1178 1184 1201 1336 1338 1338 1368 1370 1385 1389 1394 1399 1409 1411 1419 1420 1422 1425 1431 1433 1435 1438 1440 1443 1444 1447 1448 1450 1452 1455 1458 1464 1468 1505 1513 1552 2856 2857 2859 2860 2863 2864 2886 2892 2896 2904 2910 2914 2941 2947 2947 2981 2984 2988 2995 2997 2998 3001 3003 3014 3049 3053 3056", "to_the_nearest_spectators_Å": ["H15–H(l) 2.20", "H46–H(l) 2.40", "H16–H(l) 2.41"], "structure_Å": "Sc1 0.00 0.00 5.09; C2 2.74 -2.15 5.44; H3 3.18 -2.00 6.44; H4 3.57 -2.42 4.75; H5 2.07 -3.02 5.50; N6 1.99 -1.00 4.97; C7 2.58 0.19 4.89; C8 4.02 0.41 5.29; H9 4.14 0.28 6.38; H10 4.38 1.41 5.02; H11 4.67 -0.34 4.80; N12 1.77 1.17 4.47; C13 2.16 2.56 4.54; H14 2.44 2.88 5.56; H15 3.02 2.79 3.88; H16 1.32 3.18 4.22; C17 0.15 -0.62 8.42; H18 0.94 -0.17 9.06; H19 -0.76 -0.73 9.05; H20 0.48 -1.63 8.15; N21 -0.10 0.14 7.22; C22 -0.51 1.43 7.26; C23 -0.76 2.13 8.57; H24 0.15 2.12 9.18; H25 -1.54 1.61 9.14; H26 -1.07 3.17 8.42; N27 -0.66 1.97 6.06; C28 -1.11 3.33 5.88; H29 -0.42 4.08 6.31; H30 -1.18 3.54 4.80; H31 -2.12 3.52 6.31; C32 -0.77 -3.38 5.12; H33 -0.79 -3.59 6.21; H34 -1.53 -4.03 4.65; H35 0.21 -3.72 4.75; N36 -0.94 -1.99 4.80; C37 -2.15 -1.42 4.86; C38 -3.38 -2.17 5.32; H39 -4.29 -1.56 5.25; H40 -3.25 -2.50 6.37; H41 -3.52 -3.07 4.71; N42 -2.14 -0.13 4.52; C43 -3.31 0.71 4.70; H44 -3.07 1.73 4.36; H45 -3.63 0.79 5.76; H46 -4.17 0.36 4.11; H(l) 3.95 4.06 2.35; H(l) -5.38 0.84 2.09; H(l) 1.47 4.32 2.10"}, "notes": ["Sc(Me-amd)3* is bound differently on the clean face (Sc to 3 Al and 1 Sc; N to 1 Sc (×2); N to 1 Al), so the two faces' values are of unlike states."], "run_times": ["a search for a fragment's layers with the learned potential PET-MAD (224 atoms): 5,656 s on 16 vCPUs (AMD EPYC).", "anneals by molecular dynamics, and relaxations with a learned potential, and not DFT (168 atoms): 98 s on one shared H100.", "relaxations with a learned potential, and not DFT, 2 runs (168 to 214 atoms): 2 to 3 s each on one shared H100.", "rev-vdW-DF2 relaxation of a slab in our DFT code, 8 runs (168 to 214 atoms): 112 to 1,264 s each on 16 vCPUs (AMD EPYC, Intel Xeon).", "rev-vdW-DF2 single point on a slab in our DFT code, with a search for lower electronic states, 7 runs (168 to 214 atoms): 53 to 630 s each on 16 vCPUs (AMD EPYC, Intel Xeon).", "a search for a fragment's poses with the learned potential PET-MAD (158 atoms): 4,463 s on 16 vCPUs (AMD EPYC).", "a search for a fragment's poses among spectators with the learned potential PET-MAD (214 atoms): 3,352 s on 16 vCPUs (AMD EPYC).", "r²SCAN+rVV10 single point on a slab in our DFT code, with a search for lower electronic states, 4 runs (168 to 214 atoms): 128 to 413 s each on 16 vCPUs (AMD EPYC, Intel Xeon).", "optB88-vdW single point on a slab in our DFT code, with a search for lower electronic states, 4 runs (168 to 214 atoms): 63 to 111 s each on 16 vCPUs (AMD EPYC, Intel Xeon).", "RPBE single point on a slab in our DFT code, with a search for lower electronic states, 4 runs (168 to 214 atoms): 50 to 123 s each on 16 vCPUs (AMD EPYC, Intel Xeon).", "rev-vdW-DF2 force constants of an adsorbate by finite differences in our DFT code, 8 runs (214 atoms): 1,109 to 2,636 s each on 16 vCPUs (AMD EPYC, Intel Xeon).", "rev-vdW-DF2 relaxation with a molecule's height held in our DFT code, with the learned potential PET-MAD choosing the steps (214 atoms): 447 s on 16 vCPUs (Intel Xeon)."]}